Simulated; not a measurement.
{"formula": "YSbS", "space_group": "I4/mmm", "property": "Mössbauer parameters", "of": {"nucleus": "121Sb"}, "method": {"name": "r²SCAN", "program": "dft", "known_error": "In our tests its isomer shifts missed 16 measured ones by 0.5 mm/s on average, and its quadrupole couplings missed 83 measured ones of various elements, three of them Sb's, by 10% in the median."}, "notes": ["The parameters are for atoms at rest. Velocities are for the γ ray of 37.13 keV. The coupling is eQVzz, for the ground level's tabulated quadrupole moment Q of −543 mb (Stone, IAEA, INDC(NDS)-0833, 2021).", "The isomer shift is against InSb, from the density at the nucleus by a straight line that is fitted to the measured shifts of 16 sites. In our tests that line put InSb itself at +0.47 mm/s, and not at zero. How well it ranks similar crystals hasn't been tested.", "Spin–orbit coupling is left out, which can move the gradients at and beside Sb. In our tests it moved some heavy elements' by next to nothing, and Bi's in Bi₂Se₃ by over half."], "caution": "The crystal's structure or ground state is in some doubt; see the notes after the results.", "values": {"sites": {"Sb": {"isomer_shift_mm_per_s": -0.99, "quadrupole_coupling_mm_per_s": 15.15, "Vzz_1e21_V_per_m2": -34.6, "asymmetry": 0.05, "Vzz_axis": "along c"}}}, "structure": {"cell": {"a": 4.066, "c": 17.399}, "sites": [["Y", "4e", 0, 0, 0.1548], ["Sb", "4c", 0, 0.5, 0], ["S", "4e", 0, 0, 0.3124]], "relaxed_in": "r²SCAN", "starting_structure": "a calculated one from the Alexandria database"}, "ground_state": {"method": "r²SCAN", "program": "dft", "energy_above_hull_meV_per_atom": 60, "magnetic_order": "none"}, "notes_on_the_results": {"notes": ["By Löwdin's projections, Sb's valence shell holds 1.64 s and 3.47 p electrons, of which the p orbital along the axis of Vzz holds 1.43 electrons, and the two across it 1.02 each on average. These counts move charge from anions to cations, so they compare only between sites with like neighbours, and to about 0.03 electron. In our tests such counts followed large changes of a gradient, but not always those of about 10%. In a few test crystals an s electron was worth about −19 mm/s of shift, and a p electron +1.", "The remaining notes are on the crystal's structure and ground state.", "Another structure of this formula, one built by analogy with a form of YPS, in space group P4/nmm, lies 13 meV per atom below the crystal."]}, "run_times": {"this_property": ["r²SCAN single point with electric field gradients (6 atoms, 2,700 k-points): 7 s on 16 vCPUs (AMD EPYC).", "r²SCAN single point with electric field gradients (6 atoms, 1,600 k-points): 14 s on 4 vCPUs (AMD EPYC).", "r²SCAN single point (6 atoms, 576 k-points): 10 s on 4 vCPUs (AMD EPYC).", "Together these used 3.5 vCPU-minutes."]}}